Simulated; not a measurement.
{"step": "Al(CH3)3* → Al(CH3)2* + CH3*", "covered_by": "Me-amd*, 4 in the cell, or 2.2 a nm²", "abbreviations": {"Me-amd": "N,N'-dimethylacetamidinate, C4H9N2"}, "face": "θ-CuAl₂(001)", "about": "Part of a network of reactions for the thermal atomic layer deposition of CuAl2 on itself. The slab was cut from the crystal at rev-vdW-DF2's lattice (a = 6.044, c = 4.870 Å), and is 7.1 Å thick, with its lowest 55% of atoms held and Al outermost. In rev-vdW-DF2 it had the lowest surface energy of 29 endings of 9 low-index faces that aren't polar, each in its smallest cell, at chemical potentials midway between those of the film's equilibria with its two neighbouring solids. In rev-vdW-DF2's tests of this slab with Cl, CO and an adatom, a finer k-mesh than the energies' moved an energy of adsorption by up to 0.07 eV (5.8%), a wider cell (where the site was the same) by 0.02 eV (1.8%), and more held layers by 0.10 eV (8.0%), where the percentages are of those energies' mean size. The film is taken to be this form of the crystal, though it may grow in another, or be amorphous.", "method": "Plane-wave PAW DFT in our DFT code. rev-vdW-DF2 made the structures and vibrations, from starts that learned potentials proposed, and r²SCAN+rVV10, optB88-vdW and RPBE are single points on those structures. optB88-vdW is close kin to rev-vdW-DF2, so their agreement shows little. RPBE has no dispersion, so it binds large fragments too weakly, to the slab and to each other. A star marks what is adsorbed. Energies are electronic, with no zero-point energy unless they say so. PET-MAD ran with D3 dispersion. The slab is Al80Cu30, with its lowest 60 atoms held, in a cell of 1.83 nm² by 25 Å, with a dipole correction. Its k-mesh is 2×2 shifted for structures and 3×3 for energies, which are extrapolated from a Gaussian smearing of 0.2 eV. Each energy had a search for lower electronic states. rev-vdW-DF2's also tested for a magnet, and the other methods have spin only where it found one. In a bond or a structure the slab's atoms are marked (s) and the layer's (l), and z is from the slab's highest atom under the layer alone. Atoms count as bonded within 1.22 times the sum of their covalent radii plus 0.1 Å, and hollows of different stacking aren't told apart. Wavenumbers are with the slab held still, so by the reduced mass the stretch of a bond to one of its atoms is too low, by up to about half where that atom is much the lighter. The layer is held still too, so the stretch of a heavy atom's bond to one of its light atoms can be several times too low. The layer's copies are spectators, and whatever the equation names is added to them. Every structure has that same count, which stay whole on the slab but are arranged anew, and its energy is taken against the layer alone, as its own search arranged it, which needn't be the lowest way. What is added can squeeze the spectators into the rest of a small cell, which can cost more than on a wide face at this coverage. Only a metal atom that is added, bare or in a complex, may bond to spectators, and not if one of its ligands is their like. Any other bond to one counts as another species, and so as another step. Whether such a layer would form, or last at a process's temperature, isn't tested here. Each reactant and product is at its lowest found, in a cell of its own with the whole layer. But Al(CH3)3* was sought by landing the free molecule, so a lower form may lie behind a barrier. A path may pass through such a form, and the values still count from the given one.", "the_layer_alone_in_rev-vdW-DF2": {"copies_by_their_bonds": {"N to 1 Al (×2)": 4}}, "search": "The learned potential PET-MAD began 18 scans and 40 guesses with the bonds half made, tried tops in 64 further arrangements of the spectators, and refined the lowest. DFT tried 3 of its lowest paths, and a lower one may exist. Moves between sites, of the spectators too, are taken to be faster than the step.", "known_errors": ["Against 15 barriers of small molecules on Ru, Rh, Ir and NiAl, derived from measurements (three are those of functionals that match molecular beams, one of them RPBE), the mean absolute error was 0.41 eV (46% of the mean size) in rev-vdW-DF2, 0.50 (55%) in r²SCAN+rVV10, 0.35 (39%) in optB88-vdW and 0.16 (18%) in RPBE. On average rev-vdW-DF2 put the 7 from the gas 0.56 eV (77%) too low, the 5 splittings on the surface 0.29 eV (31%) too low and the 3 recombinations 0.28 eV (22%) too high. In rev-vdW-DF2, 29 differences between them of over 0.2 eV (0.87 on average) were 58% off, and 86% had the right sign. So rev-vdW-DF2 missed our pass mark (0.2 eV and 25%, with differences under 50% off and 85% right in sign). RPBE met it. Trends between faces are barely tested. No measured case had a halogen, a precursor or a large ligand, or was on Mo or a silicide.", "In all 26 whole reactions that were checked against tabulated enthalpies (of metal halides, carbonyls and RuO₄), all four methods put the way from the gaseous precursor to the film too far uphill, by a mean 1.6 to 1.9 eV a molecule (47% to 57% of the mean size). Their spread doesn't show this error, and how it's shared among the steps is unknown.", "That check is of clean faces. Among spectators only two values were checked, water's binding among O on Ru and CO's barrier to burning among O on Rh (with 0.44 of a layer, against the measured 0.5), and the mean absolute error was 0.18 eV (20% of the mean size) in rev-vdW-DF2, 0.33 (37%) in r²SCAN+rVV10, 0.18 (21%) in optB88-vdW and 0.27 (30%) in RPBE. These are too few for a pass.", "A lower arrangement may exist. A fragment that is no step's reactant has seldom had such a start.", "Of 161 random states and tops on covered faces, a search twice as long from another seed found one lower by over 0.1 eV for 29 (18%), by 1.12 eV at most, and only a higher one for 25. It found one for 1 of the 2 that had none.", "In 14 random cases with no spin in the narrower cells, VASP's r²SCAN+rVV10 gave the saddles' heights over their two ends within 0.008 eV of this program's on average (1.0% of their mean size), and 0.04 eV at worst."], "outcome": "The top is a saddle that was converged on DFT's forces, with a negative curvature along its mode. DFT relaxations from its two sides gave the structures before and after it. Those could stop at 0.05 eV/Å, so either may be a shelf and no true minimum.", "top_above_the_reactants_eV": {"covered": {"rev-vdW-DF2": 0.41, "r²SCAN+rVV10": 0.43, "optB88-vdW": 0.45, "RPBE": 0.43, "range": "0.04 eV, 9% of their mean size (0.04 eV without RPBE)"}, "clean": {"rev-vdW-DF2": 0.16, "r²SCAN+rVV10": 0.1, "optB88-vdW": 0.23, "RPBE": 0.29}}, "top_above_the_free_molecule_eV": {"covered": {"rev-vdW-DF2": -0.72, "r²SCAN+rVV10": -0.82, "optB88-vdW": -0.87, "RPBE": 0.92, "range": "1.79 eV, 215% of their mean size (0.15 eV without RPBE)", "signs": "differ, but only by RPBE's"}, "clean": {"rev-vdW-DF2": -0.82, "r²SCAN+rVV10": -1.03, "optB88-vdW": -0.8, "RPBE": 0.08}}, "top_above_the_products_eV": {"covered": {"rev-vdW-DF2": 0.65, "r²SCAN+rVV10": 0.59, "optB88-vdW": 0.76, "RPBE": 0.76, "range": "0.17 eV, 25% of their mean size (0.17 eV without RPBE)"}, "clean": {"rev-vdW-DF2": 0.23, "r²SCAN+rVV10": 0.16, "optB88-vdW": 0.25, "RPBE": 0.38}}, "reaction_energy_eV": {"covered": {"rev-vdW-DF2": -0.23, "r²SCAN+rVV10": -0.16, "optB88-vdW": -0.31, "RPBE": -0.34, "range": "0.18 eV, 69% of their mean size (0.15 eV without RPBE)", "signs": "agree"}, "clean": {"rev-vdW-DF2": -0.06, "r²SCAN+rVV10": -0.05, "optB88-vdW": -0.02, "RPBE": -0.09}}, "rise_of_the_top_from_the_clean_face_eV": {"rev-vdW-DF2": 0.1, "r²SCAN+rVV10": 0.22, "optB88-vdW": -0.07, "RPBE": 0.83, "range": "0.90 eV, 295% of their mean size (0.29 eV without RPBE)", "signs": "differ"}, "entrance": "PET-MAD pressed the molecule through the layer onto the slab and lifted it off in several ways, and DFT relaxed only the highest point of the lowest one or two, with the height of its centre held and springs that keep its bonds from stretching far, which can raise it. A point whose layer then moved by over 0.8 Å is passed over, so the easiest way in may be lower. It lay 6.1 Å from the slab, and at -0.17 eV against the free molecule in rev-vdW-DF2. So no clear barrier over the gas was seen, but the potential may hide one further in. The layer moved by up to 0.7 Å in that relaxation, so a point further in may lie higher.", "rates": {"about": "By transition-state theory, at kT/h over the highest in free energy of the top and the two sides, with no tunnelling, diffusion or count of equivalent paths. Where two fragments meet, a constant is per site, and is to be multiplied by both coverages. The adsorbate's atoms vibrate harmonically on a rigid slab, with imaginary modes and those under 50 cm⁻¹ raised to that, which understates the entropy of what is loosely bound. They leave out the layer's own vibrations and the entropy of its arrangements.", "°C": [200, 300, 400], "forward": {"rev-vdW-DF2_zero_point_change_to_the_top_eV": 0.03, "rev-vdW-DF2_prefactor_over_the_top_at_300_°C_per_s": "2.8e+11", "log10_rate_constant_per_s": {"rev-vdW-DF2": [6.8, 7.6, 8.1], "r²SCAN+rVV10": [6.6, 7.4, 8.0], "optB88-vdW": [6.4, 7.2, 7.8], "RPBE": [6.6, 7.4, 8.0], "range": [0.4, 0.4, 0.3], "range_without_RPBE": [0.4, 0.4, 0.3]}}, "backward": {"rev-vdW-DF2_zero_point_change_to_the_top_eV": 0.03, "rev-vdW-DF2_prefactor_over_the_top_at_300_°C_per_s": "4.2e+11", "log10_rate_constant_per_s": {"rev-vdW-DF2": [4.5, 5.7, 6.5], "r²SCAN+rVV10": [5.1, 6.2, 7.0], "optB88-vdW": [3.3, 4.7, 5.7], "RPBE": [3.2, 4.7, 5.7], "range": [1.9, 1.5, 1.3], "range_without_RPBE": [1.8, 1.5, 1.3]}}, "from_the_gas": {"about": "Of an ideal gas that is trapped at every collision, and then either leaves or takes this step, on 15 sites a nm². It assumes a free way to where the path begins, which may be a ready hole in the layer, so the real chance may be orders of magnitude lower.", "collisions_per_site_and_s_at_10_Pa": [9500.0, 8600.0, 8000.0], "log10_chance_per_collision_if_the_way_in_is_free": {"rev-vdW-DF2": [-0.1, -0.6, -1.3], "r²SCAN+rVV10": [0.0, -0.1, -0.6], "optB88-vdW": [0.0, -0.1, -0.3], "RPBE": [-16.7, -14.8, -13.5], "range": [16.7, 14.7, 13.2], "range_without_RPBE": [0.1, 0.5, 1.0]}}}, "in_rev-vdW-DF2": {"apart": {"Al(CH3)3*": "Al to 2 Al", "Al(CH3)2*": "Al to 2 Al", "CH3*": "C to 1 Al"}, "along_the_path": {"before": {"eV_against_the_top_on_the_structures_mesh": -0.23, "parting_Al1–C6_Å": 2.02, "bonded": "Al to 2 Al"}, "top": {"eV_against_the_top_on_the_structures_mesh": 0.0, "parting_Al1–C6_Å": 2.72, "bonded": "Al to 2 Al; C to 1 Al"}, "after": {"eV_against_the_top_on_the_structures_mesh": -0.29, "parting_Al1–C6_Å": 3.49, "bonded": "Al to 3 Al; C to 1 Al; Al to a spectator's N"}}, "at_the_top": {"bonds_to_the_slab_Å": {"Al1–Al(s)": [2.72, 2.83], "C6–Al(s)": [2.06]}, "own_bonds_Å": {"Al1–C2": 2.0, "Al1–C10": 2.0}, "bader_charge_e": -0.77, "bader_charges_e": {"Al1": 1.49, "C2": -0.69, "C6": -0.7, "C10": -0.68}, "work_function_eV": {"the_layer_alone": 2.29, "with_it": 2.45}, "wavenumbers_cm-1": "91i 80 92 115 126 146 165 184 219 232 245 269 395 533 578 589 591 622 625 674 697 1147 1155 1164 1372 1391 1395 1404 1408 1420 2885 2903 2917 2936 2996 2997 3024 3032 3033", "to_the_nearest_spectators_Å": ["H5–H(l) 2.21", "H8–H(l) 2.21", "Al1–N(l) 2.97"], "structure_Å": "Al1 0.00 0.00 1.96; C2 -1.53 0.85 2.94; H3 -1.34 0.83 4.03; H4 -1.67 1.89 2.63; H5 -2.48 0.34 2.74; C6 -0.92 -2.55 2.14; H7 -1.14 -1.69 2.80; H8 -0.06 -3.08 2.57; H9 -1.81 -3.19 2.27; C10 1.54 -0.57 3.11; H11 1.50 -0.06 4.09; H12 1.44 -1.65 3.29; H13 2.53 -0.39 2.66; Al(s) -1.21 0.33 -0.45; Al(s) 1.44 -0.56 -0.41; Al(s) -0.80 -2.67 0.08; H(l) -3.90 -1.15 3.55; H(l) -0.10 -5.25 2.97; N(l) 1.10 2.76 1.80"}}, "notes": ["Some of the clean face's values are from a cell of another width.", "In RPBE the reactant lies above the free molecule at this structure, so barriers and rates from that state mean little there."], "run_times": ["a search for a fragment's layers with the learned potential PET-MAD (230 atoms): 6,052 s on 16 vCPUs (AMD EPYC).", "anneals by molecular dynamics, and relaxations with a learned potential, and not DFT (170 atoms): 183 s on one shared H100.", "relaxations with a learned potential, and not DFT (170 atoms): 3 s on one shared H100.", "rev-vdW-DF2 relaxation of a slab in our DFT code, 4 runs (170 atoms): 210 to 326 s each on 16 vCPUs (AMD EPYC).", "rev-vdW-DF2 single point on a slab in our DFT code, with a search for lower electronic states, 4 runs (170 to 183 atoms): 59 to 435 s each on 16 vCPUs (AMD EPYC, Intel Xeon).", "a search for a fragment's poses with the learned potential PET-MAD (123 atoms): 1,104 s on 16 vCPUs (AMD EPYC).", "a search for a step's saddles with the learned potential PET-MAD, 2 runs (123 to 183 atoms): 968 to 2,535 s each on 16 vCPUs (AMD EPYC).", "a search for a fragment's poses among spectators with the learned potential PET-MAD (183 atoms): 2,775 s on 16 vCPUs (Intel Xeon).", "rev-vdW-DF2 search for a saddle and its ends in our DFT code, with the learned potential PET-MAD choosing the steps (183 atoms): 1,515 s on 16 vCPUs (AMD EPYC).", "r²SCAN+rVV10 single point on a slab in our DFT code, with a search for lower electronic states, 2 runs (170 to 183 atoms): 356 to 474 s each on 16 vCPUs (Intel Xeon).", "optB88-vdW single point on a slab in our DFT code, with a search for lower electronic states, 2 runs (170 to 183 atoms): 120 to 190 s each on 16 vCPUs (Intel Xeon).", "RPBE single point on a slab in our DFT code, with a search for lower electronic states, 2 runs (170 to 183 atoms): 69 to 101 s each on 16 vCPUs (AMD EPYC, Intel Xeon).", "rev-vdW-DF2 force constants of an adsorbate by finite differences in our DFT code, 3 runs (183 atoms): 515 to 1,307 s each on 16 vCPUs (AMD EPYC, Intel Xeon)."]}